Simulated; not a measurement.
{"formula": "NH4CsI2", "space_group": "I4_1/amd", "property": "refractive index and optical absorption", "method": {"name": "r²SCAN with spin–orbit coupling, by independent particles, with the shift that would give HSE06's gap without the coupling, and without excitons, local fields or phonons", "program": "dft", "known_error": "In our tests it missed 15 measured gaps of compounds of Tl, Pb or Bi by 0.4 eV on average, mostly too low, and eight refractive indices were 4% too high."}, "notes": ["Each transition is smeared by 0.1 eV, which limits how well an onset is placed.", "The onsets rest on HSE06's gap, which is too narrow in such halides, and leave out excitons, which lower a real edge and so take back part of that error. In our tests on five, that gap lay from 1.5 eV under the measured edge of absorption to 0.3 above it.", "The remaining notes are on the crystal's structure and ground state.", "The gap in r²SCAN+rVV10 is typically 20 to 30% too narrow, by our tests.", "With spin–orbit coupling a gap in r²SCAN+rVV10 is usually too narrow, so it needn't be nearer the real one than the gap without."], "structure": {"origin_choice": 2, "cell": {"a": 7.444, "c": 14.919}, "sites": [["Cs", "4a", 0, 0.75, 0.125], ["N", "4b", 0, 0.25, 0.375], ["H", "16h", 0, 0.1372, 0.4144], ["I", "8e", 0, 0.25, 0.1364]], "relaxed_in": "r²SCAN+rVV10", "starting_structure": "a calculated one from the Alexandria database"}, "values": {"refractive_index_at_long_wavelengths": 1.71, "electronic_permittivity": 2.93, "refractive_index_at_589_nm": 1.75, "refractive_index_at_589_nm_by_polarisation": {"across c": 1.76, "along c": 1.74}, "birefringence_at_long_wavelengths": 0.013, "birefringence_at_589_nm": 0.014, "abbe_number": 25, "onset_of_direct_absorption_at_1_per_μm_eV": 4.46, "onset_above_band_gap_eV": 0.03, "onset_of_direct_absorption_at_10_per_μm_eV": 5.35, "direct_absorption_at_589_nm_per_μm": 0, "efficiency_of_an_ideal_solar_cell_0.5_μm_thick_by_direct_absorption_percent": 0.0}, "ground_state": {"method": "r²SCAN+rVV10", "program": "dft", "energy_above_hull_meV_per_atom": 36, "magnetic_order": "none"}, "notes_on_the_results": {"notes": ["Every transition is moved up by 0.47 eV, which without the coupling would make the least direct gap 4.74 eV, as in HSE06. The coupling narrows r²SCAN's least direct gap by 0.31 eV, to 3.96 eV, which the shift makes 4.43 eV. It narrows r²SCAN's band gap by 0.31 eV, and the same change turns the 4.74 eV in HSE06 into 4.43 eV.", "Up to 11 eV, the mean ε₂, smoothed by 0.1 eV, has peaks of 4.1 at 6.7 eV and 4.2 at 8.2 eV.", "Without the coupling, by the same functional and shift, absorption would reach 1 per μm at 4.74 eV, which is at its band gap of 4.74 eV; the index at 589 nm would be 1.75; the Abbe number would be 26.1; a film's efficiency would be 0.0%."]}, "run_times": {"this_property": ["r²SCAN single point, 2 runs (16 atoms): 5 s (3×3×3 k-mesh) and 10 s (5×5×5 k-mesh) on 4 vCPUs (AMD EPYC).", "r²SCAN single point with band energies (16 atoms, 3×3×3 k-mesh, bands at 40 k-points): 7 s on 16 vCPUs (Intel Xeon).", "r²SCAN single point with band energies (16 atoms, 3×3×3 k-mesh, bands at 7 k-points): 6 s on 4 vCPUs (AMD EPYC).", "HSE06 single point with band energies (16 atoms, 16 k-points, bands at 2 k-points): 12 s on 16 vCPUs (Intel Xeon).", "r²SCAN+SOC single point with band energies (16 atoms, 3×3×3 k-mesh, with a search for the band edges over many further k-points): 11 s on 16 vCPUs (Intel Xeon).", "r²SCAN+SOC single point with independent-particle optics (16 atoms, 75 k-points, 4,800-point k-mesh for the optics, 254 bands): 9.4 min on 16 vCPUs (AMD EPYC).", "r²SCAN single point with independent-particle optics (16 atoms, 75 k-points, 4,800-point k-mesh for the optics, 127 bands): 1.8 min on 16 vCPUs (Intel Xeon).", "r²SCAN single point with independent-particle optics (16 atoms, 75 k-points, 127 bands, k·p interpolation between the k-points): 49 s on 4 vCPUs (Intel Xeon).", "Together these used 3.2 vCPU-hours."]}}